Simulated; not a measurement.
{"formula": "Ni3RhCu", "space_group": "P2_1/m", "property": "relaxed structure and formation energy", "method": {"name": "r²SCAN", "program": "dft", "known_error": "On magnetic metals in our tests, it missed measured formation enthalpies by 0.08 eV per atom and volumes by 2% on average. Its competing phases and elements may have used any of our builds. Put on one zero, their energies agreed within 0.13 meV per atom in nine of ten, but about one magnetic run in fifty ended in another state."}, "notes": ["A learned potential took the relaxation's first steps, and DFT finished it. No distortion of lower symmetry was looked for, except any that an order of spins or orbitals brings, so the crystal may be unstable against one.", "The hull is built from a list of measured and predicted phases of these elements, in the same method. Most of those were relaxed by a learned potential and then loosely by DFT, which in a few left the potential's cell as it was.", "In our tests the cohesive energies of 22 transition metals missed by 0.4 eV per atom on average, and a compound carries its elements' errors in proportion.", "The states at the Fermi level are averaged over about 0.1 eV.", "A label such as Ni1 counts that element's sites, in the structure's order.", "The formation energy is relative to ferromagnetic fcc Ni, fcc Rh and fcc Cu.", "Our list of phases has no other structure of this formula, so none was compared.", "The calculation leaves out spin–orbit coupling, which is strong on Rh, and can change or remove the moments, and with them the order and any gap.", "r²SCAN can give a metal moments that are too large, or that the real one lacks, and can choose the wrong order."], "structure": {"cell": {"a": 4.399, "b": 4.15, "c": 6.652, "beta": 108.83}, "sites": [["Ni", "2e", 0.0621, 0.25, 0.3033], ["Ni", "2e", 0.258, 0.25, 0.6947], ["Ni", "2e", 0.8724, 0.25, 0.8989], ["Rh", "2e", 0.4613, 0.25, 0.106], ["Cu", "2e", 0.668, 0.25, 0.5087]], "relaxed_in": "r²SCAN", "before_relaxation": {"source": "a calculated one from the Alexandria database", "space_group": "P2_1/m", "cell": {"a": 4.446, "b": 4.203, "c": 6.73, "beta": 108.84}, "sites": [["Ni", "2e", 0.0632, 0.25, 0.3028], ["Ni", "2e", 0.2596, 0.25, 0.6952], ["Ni", "2e", 0.8725, 0.25, 0.8996], ["Rh", "2e", 0.4634, 0.25, 0.1062], ["Cu", "2e", 0.6695, 0.25, 0.5086]]}}, "values": {"formation_energy_eV_per_atom": 0.054, "energy_above_hull_meV_per_atom": 56, "cohesive_energy_eV_per_atom": 4.6, "band_gap_eV": 0.0, "states_at_fermi_level_per_eV_per_atom": 0.94, "unenhanced_sommerfeld_coefficient_mJ_per_K2_per_mol_of_atoms": 2.21, "density_g_per_cm3": 9.9, "volume_Å3_per_atom": 11.49, "magnetic_order": "ferromagnetic", "kind_of_order_is_decided_in_this_method": true, "net_moment_μB_per_formula_unit": 3.02, "dimensions_of_bonding": 3, "is_polar": false, "nearest_neighbours_Å": {"Ni–Cu": 2.46, "Ni–Ni": 2.46, "Ni–Rh": 2.51}, "neighbours": {"Ni1": "6 Ni at 2.46 to 2.55 Å, 2 Rh at 2.51 and 2.54 Å and 4 Cu (2 at 2.51, 1 at 2.53 and 1 at 2.57 Å) [anticuboctahedron]", "Ni2": "5 Ni at 2.46 to 2.60 Å, 4 Cu (2 at 2.49 and 2 at 2.55 Å) and 3 Rh (2 at 2.56 and 1 at 2.59 Å) [anticuboctahedron]", "Ni3": "1 Cu at 2.46 Å, 7 Ni at 2.49 to 2.60 Å and 4 Rh (1 at 2.51, 2 at 2.54 and 1 at 2.60 Å) [anticuboctahedron]", "Rh": "9 Ni at 2.51 to 2.60 Å, 1 Cu at 2.54 Å and 2 Rh at 2.59 Å [anticuboctahedron]", "Cu": "9 Ni at 2.46 to 2.57 Å, 2 Cu at 2.53 Å and 1 Rh at 2.54 Å [anticuboctahedron]"}, "lowest_mixture_of_other_formulas": [{"formula": "Ni4Rh", "space_group": "I4/m", "share_of_atoms": 0.75, "formation_energy_eV_per_atom": -0.002, "structure_is_from": "Alexandria"}, {"formula": "Cu", "share_of_atoms": 0.2}, {"formula": "Rh", "share_of_atoms": 0.05}], "energy_above_that_mixture_meV_per_atom": 56}, "run_times": {"relaxation_and_ground_state": ["The learned potential PET-OMat, first guess at the structure, which DFT may not use (10 atoms): 11 s on 4 vCPUs (AMD EPYC).", "r²SCAN single point, 2 runs (10 atoms): 25 s (270 k-points, light settings) and 31 s (72 k-points, spin-polarised) on 4 vCPUs.", "r²SCAN single point, 34 runs (spin-polarised): from 7 s (10 atoms, 270 k-points, light settings) to 79 s (20 atoms, 144 k-points, light settings) on 16 vCPUs, summing to 17 min.", "r²SCAN relaxation, 3 runs (spin-polarised): from 19 s (20 atoms, 168 k-points, 5 steps) to 38 s (10 atoms, 768 k-points, 4 steps) on 16 vCPUs, summing to 91 s.", "r²SCAN single point, 9 runs (spin-polarised, light settings): from 75 s (10 atoms, 270 k-points) to 9.7 min (20 atoms, 144 k-points) on 16 vCPUs, summing to 34 min.", "r²SCAN single point with band energies, 2 runs (10 atoms, 768 k-points, spin-polarised): 24 s (bands at 281 k-points) and 69 s (bands at 280 k-points) on 16 vCPUs.", "Together these used 15 vCPU-hours."]}}